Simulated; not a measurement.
{"formula": "CaAl2Te4", "space_group": "Cccm", "property": "orbital make-up of the electronic states", "method": {"name": "r²SCAN+rVV10, with Löwdin's projections of the states", "program": "our DFT code", "known_error": "In our tests on 61 crystals, our DFT code and VASP agreed within 0.05 eV on a centre and 1 point on a share nine times in ten, but another choice of orbitals often changes a share by 10 to 60% of itself, and typically moves a centre by 0.1 eV, or by 0.3 for an early metal's d and 0.7 for a metal's p."}, "notes": ["Our DFT code projects the states on free atoms' orbitals, made orthogonal by Löwdin's method, and our own script averages over energy, so counts and shares are approximate.", "A shell's centre is the mean energy of the middle 80% of its filled states, over all its element's atoms, and its marks are the means around their 10% and 90% points. Its count includes its share of the bonds, so a formally empty shell has one too.", "Energies are from the valence-band top, and states are counted down to −17 eV. A shell may have gaps between its marks, so its centre is a mean and needn't be a level. Weight in a distant band can pull a mark far out, and the centre too.", "The shares of the highest filled and the lowest empty state are means over any states that are degenerate with them. Those within 0.3 eV can differ, since a flatter band nearby can outweigh that state.", "The empty d shell of Ca is projected on for the shares, and not for the counts.", "The d shell of Ca is wide enough to take in part of the neighbours' states, so its weight in the filled states can be too high.", "These states are calculated without spin–orbit coupling, which would split Te 5p.", "The remaining notes are on the crystal's structure and ground state.", "The gap in r²SCAN+rVV10 is typically 20 to 30% too narrow, by our tests.", "With spin–orbit coupling a gap in r²SCAN+rVV10 is usually too narrow, so it needn't be nearer the real one than the gap without."], "caution": "Some of these results are doubtful; see the notes after them.", "values": {"filled_shells": {"Al 3p": {"electrons_per_atom": 1.8, "centre_eV": null, "lower_mark_eV": null, "upper_mark_eV": -1.2}, "Te 5s": {"electrons_per_atom": 1.7, "centre_eV": -10.57, "lower_mark_eV": -11.6, "upper_mark_eV": -6.3}, "Te 5p": {"electrons_per_atom": 4.6, "centre_eV": -2.06, "lower_mark_eV": -4.6, "upper_mark_eV": -0.6}}, "shares_within_0.3_eV_of_the_valence_band_top_percent": {"Te 5p": 91, "Al 3p": 3, "Ca 3d": 3, "Te 5s": 1, "the rest": 2}, "shares_within_0.3_eV_of_the_conduction_band_bottom_percent": {"Te 5p": 27, "Ca 3d": 14, "Al 3p": 2, "the rest": 56}, "shares_of_the_highest_filled_state_percent": {"Te 5p": 93, "Ca 3d": 2, "Al 3p": 2, "Te 5s": 1, "the rest": 1}, "shares_of_the_lowest_empty_state_percent": {"Te 5p": 26, "Ca 3d": 13, "Al 3p": 1, "the rest": 60}}, "structure": {"cell": {"a": 6.725, "b": 11.442, "c": 11.448}, "sites": [["Ca", "4a", 0, 0, 0.25], ["Al", "8l", 0.0013, 0.2594, 0], ["Te", "8k", 0.25, 0.25, 0.1769], ["Te", "8l", 0.2346, 0.9262, 0]], "relaxed_in": "r²SCAN+rVV10", "starting_structure": "a calculated one from the Alexandria database"}, "ground_state": {"method": "r²SCAN+rVV10", "program": "our DFT code", "energy_above_hull_meV_per_atom": 8, "magnetic_order": "none"}, "notes_on_the_results": {"notes": ["Part of Al 3p lies far down, among the s bands, which pull its lower mark down to −10.9 eV, and can pull its centre too, which comes out at −4.94 eV, so neither is given as a value.", "The rest of the states lies in shells that aren't named, such as most elements' outer s, or in no orbital, as between the atoms. At the conduction-band bottom it is so large that the named shells are a poor description. Most metals' empty p shells aren't projected on, so their neighbours' counts and shares take in part of that weight."]}, "run_times": {"this_property": ["Our DFT code, r²SCAN+rVV10 single point with density of states, 2 runs (14 atoms, 75 k-points, 500-point k-mesh for the density of states): 32 to 36 s each on 16 vCPUs (AMD EPYC).", "Of these, the runs added for the analysis of the shells (methods run: r²SCAN+rVV10) used 9.6 vCPU-minutes.", "Of these, the runs added for the analysis of the band edges (methods run: r²SCAN+rVV10) used 8.5 vCPU-minutes.", "A calculation may also rest on runs that weren't added for it."]}}